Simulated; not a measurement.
{"formula": "C10H8I2N2O2Pb", "space_group": "C2/c", "property": "electric field gradients and quadrupole couplings", "method": {"name": "r²SCAN+rVV10", "program": "dft", "known_error": "In our tests on 74 crystals, 83 quadrupole couplings of various elements lay typically 10% from the measured ones, and within 25% four times in five, though small ones can be far off."}, "notes": ["The gradients are for atoms at rest. Vzz is the tensor's principal value of largest size. A coupling is the size of eQVzz/h, for the isotope's tabulated quadrupole moment Q (Stone, IAEA, INDC(NDS)-0833, 2021). A site's number counts its element's sites in the structure's order.", "Spin–orbit coupling is left out, which can move the gradients at and beside Pb and I. In our tests it moved some heavy elements' by next to nothing, and Bi's in Bi₂Se₃ by over half.", "We haven't compared a gradient at Pb with measurement, so the known error doesn't cover it.", "Our tests had no ²H, and no ¹⁴N in a molecule. Where water or a CH₃, NH₃ or NH₄ group turns, a measured coupling is an average, and can be far smaller.", "The remaining notes are on the crystal's structure and ground state.", "The gap in r²SCAN+rVV10 is typically 20 to 30% too narrow, by our tests.", "With spin–orbit coupling a gap in r²SCAN+rVV10 is usually too narrow, so it needn't be nearer the real one than the gap without."], "structure": {"cell": {"a": 18.708, "b": 8.456, "c": 9.513, "beta": 115.13}, "sites": [["N", "8f", 0.089, 0.0938, 0.2923], ["H", "8f", 0.0374, 0.2371, 0.9173], ["H", "8f", 0.1823, 0.2452, 0.0814], ["H", "8f", 0.1992, 0.1904, 0.3599], ["H", "8f", 0.2339, 0.4745, 0.9476], ["Pb", "4e", 0, 0.4345, 0.25], ["C", "8f", 0.0422, 0.0246, 0.8032], ["C", "8f", 0.0759, 0.1468, 0.9071], ["C", "8f", 0.1566, 0.1494, 0.9997], ["C", "8f", 0.1678, 0.0923, 0.3801], ["C", "8f", 0.2028, 0.0285, 0.9841], ["O", "8f", 0.058, 0.208, 0.1914], ["I", "8f", 0.1221, 0.3907, 0.6075]], "relaxed_in": "r²SCAN+rVV10", "starting_structure": "a measured one from the Crystallography Open Database"}, "values": {"sites": {"N": {"Vzz_1e21_V_per_m2": 4.38, "asymmetry": 0.38, "isotope": "14N", "quadrupole_coupling_size_MHz": 2.16, "highest_NQR_line_MHz": 1.83}, "H1": {"Vzz_1e21_V_per_m2": 2.82, "asymmetry": 0.06, "isotope": "2H", "quadrupole_coupling_size_MHz": 0.195, "highest_NQR_line_MHz": 0.149}, "H2": {"Vzz_1e21_V_per_m2": 2.83, "asymmetry": 0.03, "isotope": "2H", "quadrupole_coupling_size_MHz": 0.196, "highest_NQR_line_MHz": 0.148}, "H3": {"Vzz_1e21_V_per_m2": 2.85, "asymmetry": 0.08, "isotope": "2H", "quadrupole_coupling_size_MHz": 0.197, "highest_NQR_line_MHz": 0.152}, "H4": {"Vzz_1e21_V_per_m2": 2.81, "asymmetry": 0.05, "isotope": "2H", "quadrupole_coupling_size_MHz": 0.194, "highest_NQR_line_MHz": 0.148}, "Pb": {"Vzz_1e21_V_per_m2": 13.8, "asymmetry": 0.15}, "C1": {"Vzz_1e21_V_per_m2": -2.16, "asymmetry": 0.36}, "C2": {"Vzz_1e21_V_per_m2": 3.24, "asymmetry": 0.29}, "C3": {"Vzz_1e21_V_per_m2": 3.46, "asymmetry": 0.06}, "C4": {"Vzz_1e21_V_per_m2": -3.02, "asymmetry": 0.19}, "C5": {"Vzz_1e21_V_per_m2": 3.3, "asymmetry": 0.21}, "O": {"Vzz_1e21_V_per_m2": 25.8, "asymmetry": 0.5, "isotope": "17O", "quadrupole_coupling_size_MHz": 16.0, "highest_NQR_line_MHz": 4.59}, "I": {"Vzz_1e21_V_per_m2": -15.9, "asymmetry": 0.75, "Vzz_axis": "towards a neighbouring H", "isotope": "127I", "quadrupole_coupling_size_MHz": 265, "highest_NQR_line_MHz": 73.1}}}, "ground_state": {"method": "r²SCAN+rVV10", "program": "dft", "energy_above_hull_meV_per_atom": 346, "magnetic_order": "none"}, "notes_on_the_results": {"notes": ["By Löwdin's projections, I's p orbital along the axis of Vzz holds 1.93 electrons, and the two across it 1.78 each on average. These counts move charge from anions to cations, so they compare only between sites with like neighbours, and to about 0.03 electron. In our tests an imbalance of under 0.2 electron followed the gradient poorly."]}, "run_times": {"this_property": ["r²SCAN+rVV10 single point with electric field gradients (50 atoms, 60 k-points): 31 s on 16 vCPUs (AMD EPYC).", "r²SCAN+rVV10 single point (50 atoms, 60 k-points): 33 s on 16 vCPUs (AMD EPYC).", "Together these used 17 vCPU-minutes."]}}